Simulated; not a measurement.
{"formula": "Sc2PtSn", "space_group": "P2_1/m", "property": "plasma frequency and Fermi velocity", "method": {"name": "r²SCAN", "program": "The DFT code and BoltzTraP2 26.3.1", "known_error": "In our tests on 28 metals, its plasma frequencies missed the measured ones by 13% in the median and were mostly too high, most of all in the magnets Fe and FeSn, at 1.7 and 2.6 times the measured."}, "notes": ["BoltzTraP2 interpolated the bands from 2478 irreducible k-points. The sums over the Fermi surface are at 300 K, without spin–orbit coupling. The plasma frequency is Drude's, unscreened. All electrons are taken to have one mean free path λ, which isn't calculated. Correlations that make electrons heavier are left out."], "caution": "Some of these results are doubtful; see the notes after them.", "values": {"plasma_frequency_eV": 1.41, "rms_fermi_velocity_1e5_m_per_s": 2.85, "resistivity_times_mean_free_path_1e-16_ohm_m2": 75.1, "lowest_plasma_frequency_eV": 1.23, "highest_plasma_frequency_eV": 1.62, "resistivity_times_mean_free_path_along_best_axis_1e-16_ohm_m2": 63.1, "resistivity_times_mean_free_path_along_worst_axis_1e-16_ohm_m2": 91.8}, "structure": {"cell": {"a": 5.722, "b": 4.416, "c": 7.112, "beta": 112.17}, "sites": [["Sc", "2e", 0.1679, 0.25, 0.4371], ["Sc", "2e", 0.2564, 0.25, 0.9181], ["Pt", "2e", 0.6489, 0.25, 0.3085], ["Sn", "2e", 0.6956, 0.25, 0.7718]], "relaxed_in": "r²SCAN", "starting_structure": "a calculated one from the Alexandria database"}, "ground_state": {"method": "r²SCAN", "program": "dft", "energy_above_hull_meV_per_atom": 0, "magnetic_order": "none"}, "notes_on_the_results": {"notes": ["The plasma frequency is 1.62 eV at 9° from c, 1.37 at 9° from the normal to the bc plane and 1.23 along b, with a root mean square of 1.41. On their own k-mesh, these sums have 0.20 states per eV and atom at the Fermi level.", "The resistivity times λ is 63.1 × 10⁻¹⁶ Ω m² at 9° from the normal to the ab plane, 75.9 at 9° from a and 91.8 along b, with a harmonic mean of 75.1.", "In this method it has few carriers, whose number rests on a slight overlap of the bands, so these figures are only rough."]}, "run_times": {"this_property": ["r²SCAN single point with band energies, 8 runs (8 atoms, 270 k-points): from 10 s (bands at 320 k-points) to 34 s (bands at 936 k-points) on 16 vCPUs (AMD EPYC), summing to 2.7 min.", "BoltzTraP2, band interpolation and Boltzmann transport, 4 runs (8 atoms, 5 bands): from 3 s (145 irreducible k-points) to 25 s (2,478 irreducible k-points) on 4 vCPUs (Intel Xeon), summing to 37 s.", "Together these used 46 vCPU-minutes."]}}